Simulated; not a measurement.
{"formula": "(H3O)4(SO4)2·9H2O", "space_group": "Cm", "property": "orbital make-up of the electronic states", "method": {"name": "r²SCAN+rVV10, with Löwdin's projections of the states", "program": "our DFT code", "known_error": "In our tests on 61 crystals, our DFT code and VASP agreed within 0.05 eV on a centre and 1 point on a share nine times in ten, but another choice of orbitals often changes a share by 10 to 60% of itself, and typically moves a centre by 0.1 eV, or by 0.3 for an early metal's d and 0.7 for a metal's p."}, "notes": ["Our DFT code projects the states on free atoms' orbitals, made orthogonal by Löwdin's method, and our own script averages over energy, so counts and shares are approximate.", "A shell's centre is the mean energy of the middle 80% of its filled states, over all its element's atoms, and its marks are the means around their 10% and 90% points. Its count includes its share of the bonds, so a formally empty shell has one too.", "What a shell has below the lowest energy that is counted, as in the 2s bands of N, O and F, is left out, so its count can be short.", "Energies are from the valence-band top, and states are counted down to −12 eV. A shell may have gaps between its marks, so its centre is a mean and needn't be a level. Weight in a distant band can pull a mark far out, and the centre too.", "The shares of the highest filled and the lowest empty state are means over any states that are degenerate with them. Those within 0.3 eV can differ, since a flatter band nearby can outweigh that state.", "The remaining notes are on the crystal's structure and ground state.", "In a crystal of molecules, the gap in r²SCAN+rVV10 was typically 35 to 45% narrower than by G₀W₀ in our tests."], "caution": "Some of these results are doubtful; see the notes after them.", "structure": {"cell": {"a": 6.131, "b": 26.41, "c": 5.792, "beta": 111.07}, "sites": [["H", "2a", 0, 0, 0], ["H", "2a", 0.2346, 0, 0.7309], ["H", "4b", 0.032, 0.0963, 0.2644], ["H", "4b", 0.0008, 0.2319, 0.2449], ["H", "4b", 0.0258, 0.2028, 0.5261], ["H", "4b", 0.0732, 0.4226, 0.5827], ["H", "4b", 0.0732, 0.3951, 0.828], ["H", "4b", 0.0985, 0.0335, 0.4751], ["H", "4b", 0.2372, 0.1955, 0.4134], ["H", "4b", 0.2473, 0.4672, 0.8918], ["H", "4b", 0.2273, 0.3277, 0.5771], ["H", "4b", 0.3201, 0.4194, 0.3418], ["H", "4b", 0.3557, 0.0299, 0.1041], ["H", "4b", 0.3677, 0.2745, 0.8913], ["H", "4b", 0.4208, 0.2186, -0.008], ["H", "4b", 0.4622, 0.347, 0.7852], ["S", "4b", 0.393, 0.1287, 0.1653], ["O", "2a", 0.1923, 0, 0.5461], ["O", "2a", 0.2664, 0, 0.0165], ["O", "2a", 0.8309, 0, -0.0154], ["O", "4b", -0.0155, 0.3483, -0.0134], ["O", "4b", -0.0088, 0.0818, 0.4002], ["O", "4b", 0.0147, 0.4207, 0.2552], ["O", "4b", 0.141, 0.4228, 0.7629], ["O", "4b", 0.1161, 0.2193, 0.4292], ["O", "4b", 0.1397, 0.1191, 0.0512], ["O", "4b", 0.3599, 0.2512, 0.022], ["O", "4b", 0.3869, 0.3178, 0.6826], ["O", "4b", 0.4416, 0.1623, 0.3843]], "relaxed_in": "r²SCAN+rVV10", "starting_structure": "a measured one from the Crystallography Open Database"}, "values": {"filled_shells": {"H 1s": {"electrons_per_atom": 0.4, "centre_eV": -7.06, "lower_mark_eV": -8.0, "upper_mark_eV": -4.1}, "S 3p": {"electrons_per_atom": 1.2, "centre_eV": -5.6, "lower_mark_eV": -7.2, "upper_mark_eV": -3.7}, "O 2p": {"electrons_per_atom": 5.0, "centre_eV": -3.38, "lower_mark_eV": -7.5, "upper_mark_eV": -0.5}}, "shares_within_0.3_eV_of_the_valence_band_top_percent": {"O 2p": 99, "the rest": 1}, "shares_within_0.3_eV_of_the_conduction_band_bottom_percent": {"H 1s": 57, "O 2p": 3, "the rest": 39}, "shares_of_the_highest_filled_state_percent": {"O 2p": 99, "the rest": 1}, "shares_of_the_lowest_empty_state_percent": {"H 1s": 58, "O 2p": 2, "the rest": 40}}, "ground_state": {"method": "r²SCAN+rVV10", "program": "our DFT code", "energy_above_hull_meV_per_atom": 0, "magnetic_order": "none"}, "notes_on_the_results": {"notes": ["The rest of the states lies in shells that aren't named, such as most elements' outer s, or in no orbital, as between the atoms. At the lowest empty state it is so large that the named shells are a poor description.", "The remaining notes are on the crystal's structure and ground state.", "Its volume ends 6% smaller than in the measured structure from which it began. The calculation leaves out thermal and zero-point expansion.", "Learned potentials relaxed some other structures of this formula and put them higher, and DFT didn't calculate them, so one may still be lower."]}, "run_times": {"this_property": ["Our DFT code, r²SCAN+rVV10 single point with density of states (53 atoms, 5×5×5 k-mesh, 10×10×10 k-mesh for the density of states): 3.0 min on 16 vCPUs (AMD EPYC)."]}}